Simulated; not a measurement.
{"formula": "KCo2ScCl8", "space_group": "C2/m", "property": "orbital make-up of the electronic states", "method": {"name": "r²SCAN+U+rVV10 (U = 2.3 eV on Co), with Löwdin's projections of the states", "program": "our DFT code", "known_error": "In our tests on eleven compounds of Cr to Ni, VASP's U, which acts on other orbitals than our DFT code's, gave the d states 1 to 9 points more of the valence edge, in one made the lowest empty state another band's, and moved the d states' centre up by up to 0.4 eV and the anion's p down by up to 0.6 in the five where those were compared, while another choice of orbitals often changes a share by 10 to 60% of itself."}, "notes": ["Our DFT code projects the states on free atoms' orbitals, made orthogonal by Löwdin's method, and our own script averages over energy, so counts and shares are approximate.", "A shell's centre is the mean energy of the middle 80% of its filled states, over all its element's atoms, and its marks are the means around their 10% and 90% points. Its count includes its share of the bonds, so a formally empty shell has one too.", "Energies are from the valence-band top, and states are counted down to −12 eV, or −17 for K 3p, Sc 3d and Cl 3p. A shell may have gaps between its marks, so its centre is a mean and needn't be a level. Weight in a distant band can pull a mark far out, and the centre too.", "The U lowers the filled states of the shell that it acts on and raises the empty ones, so these figures depend on its size.", "The shares of the highest filled and the lowest empty state are means over any states that are degenerate with them. Those within 0.3 eV can differ, since a flatter band nearby can outweigh that state.", "The rest of the states lies in shells that aren't named, such as most elements' outer s, or in no orbital, as between the atoms. Most metals' empty p shells aren't projected on, so their neighbours' counts and shares take in part of that weight.", "The d shell of Sc is wide enough to take in part of the neighbours' states, so its weight in the filled states can be too high.", "The remaining notes are on the crystal's structure and ground state.", "In our tests on five chlorides and bromides, the gap in r²SCAN with a U was up to 1.5 eV too narrow.", "r²SCAN+U+rVV10 can choose the wrong magnetic order, or give one to a crystal that really has none."], "caution": "The crystal's structure or ground state is in some doubt; see the notes after the results.", "values": {"filled_shells": {"K 3p": {"electrons_per_atom": 6.0, "centre_eV": -11.71, "lower_mark_eV": -11.8, "upper_mark_eV": -11.6}, "Co 3d": {"electrons_per_atom": 7.2, "centre_eV": -3.04, "lower_mark_eV": -4.9, "upper_mark_eV": -0.6}, "Sc 3d": {"electrons_per_atom": 1.5, "centre_eV": null, "lower_mark_eV": null, "upper_mark_eV": -1.4}, "Cl 3p": {"electrons_per_atom": 5.6, "centre_eV": -2.06, "lower_mark_eV": -4.0, "upper_mark_eV": -0.5}}, "shares_within_0.3_eV_of_the_valence_band_top_percent": {"Cl 3p": 76, "Co 3d": 23, "the rest": 1}, "shares_within_0.3_eV_of_the_conduction_band_bottom_percent": {"Co 3d": 54, "Sc 3d": 34, "Cl 3p": 7, "the rest": 6}, "shares_of_the_highest_filled_state_percent": {"Cl 3p": 74, "Co 3d": 25, "the rest": 1}, "shares_of_the_lowest_empty_state_percent": {"Co 3d": 58, "Sc 3d": 29, "Cl 3p": 6, "the rest": 7}}, "structure": {"cell": {"a": 10.017, "b": 7.112, "c": 8.871, "beta": 97.28}, "sites": [["K", "2a", 0, 0, 0], ["Co", "4i", 0.3872, 0, 0.7198], ["Sc", "2c", 0, 0, 0.5], ["Cl", "4i", 0.2452, 0, 0.4947], ["Cl", "4i", 0.3104, 0, 0.9417], ["Cl", "8j", 0.0274, 0.243, 0.7056]], "relaxed_in": "r²SCAN+U+rVV10 (U = 2.3 eV on Co)", "starting_structure": "a calculated one from the Alexandria database"}, "ground_state": {"method": "r²SCAN+U+rVV10", "program": "our DFT code", "energy_above_hull_meV_per_atom": 77, "magnetic_order": "antiferromagnetic"}, "notes_on_the_results": {"notes": ["Part of Sc 3d lies far down, among the s bands, which pull its lower mark down to −11.8 eV, and can pull its centre too, which comes out at −3.44 eV, so neither is given as a value.", "The highest energy at which K 3p holds most of the states is −11.61 eV, and the next band begins 6.60 eV above that.", "The remaining notes are on the crystal's structure and ground state.", "The electrons with a U may settle in several states, and this is the lowest that a search found in this cell."]}, "run_times": {"this_property": ["Our DFT code, r²SCAN+U+rVV10 single point with density of states (24 atoms, 45 k-points, 360-point k-mesh for the density of states, spin-polarised): 2.7 min on 16 vCPUs (Intel Xeon)."]}}